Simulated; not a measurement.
{"formula": "YPd3Ga2", "space_group": "P6_3/mmc", "property": "optical response and colour of a metal", "method": {"name": "r²SCAN", "program": "dft", "known_error": "In our tests on 21 metals, its reflectance near 633 nm missed the measured one by 4 percentage points in the median, but by 19 to 28 in copper, TiN and AuAl₂, and in an earlier test by 38 in VN."}, "notes": ["The spectrum is that of independent particles, without local fields or spin–orbit coupling. The free electrons' damping isn't calculated, but taken as 0.1 eV. The transitions between bands are smeared by 0.1 eV, and their lifetimes, which would smooth peaks and dips, are left out.", "A reflectance is a flat surface's at normal incidence, and the colour is that of its mirror reflection in daylight. They and ε are means over polarisations. The film is free-standing and has that mean ε, and the sunlight is AM1.5G. The sphere is far smaller than the wavelength, and a value for a range is a mean over photon energy. The dip is the lowest clear local minimum from 390 to 750 nm, and its place is only rough.", "The lowest plasmon is taken as the first energy at which ε₁ rises through zero with an ε₂ under 2, or under 5 if that zero is sharp. The strongest peak of energy loss can lie far higher. Over 8 eV ε₁ often grazes zero, so the plasmon can be many eV wide, and another zero could have counted. Its energy hasn't been tested against measurement."], "caution": "The crystal's structure or ground state is in some doubt; see the notes after the results.", "structure": {"cell": {"a": 4.367, "c": 12.423}, "sites": [["Y", "2b", 0, 0, 0.25], ["Pd", "2a", 0, 0, 0], ["Pd", "4f", "1/3", "2/3", 0.1234], ["Ga", "4f", "1/3", "2/3", 0.5843]], "relaxed_in": "r²SCAN", "starting_structure": "a calculated one from the Alexandria database"}, "values": {"unscreened_plasma_energy_of_free_electrons_eV": 5.21, "least_unscreened_plasma_energy_over_polarisations_eV": 4.32, "polarisation_of_plasmon_and_onset": "across c", "lowest_plasmon_eV": 13.33, "interband_onset_eV": null, "reflectance_percent": {"450 nm": 38, "550 nm": 41, "633 nm": 55, "650 nm": 58}, "permittivity_at_633_nm": {"ε1": -3.5, "ε2": 7.2}, "dip_in_reflectance": {"wavelength_nm": 410, "reflectance_percent": 35}, "interband_ε2": {"0.5 eV": 109, "0.75 eV": 51, "1 eV": 23, "1.25 eV": 15, "1.5 eV": 9.2, "2 eV": 7.1, "3 eV": 7.5, "5 eV": 6.5}, "plasmonic_quality_−ε1/ε2_at_633_nm": 0.48, "colour_CIELAB": {"L*": 72, "a*": 6, "b*": 7, "C*": 9}, "sunlight_absorbed_by_an_opaque_piece_percent": 36, "daylight_through_a_10_nm_film_percent": 44, "width_of_hyperbolic_range_eV": 0.0, "absorption_of_a_small_sphere_in_water_um2_per_um3": {"400 to 700 nm": 27, "700 to 1350 nm": 5.3}, "mean_interband_ε2_from_800_to_2500_nm": 35}, "ground_state": {"method": "r²SCAN", "program": "dft", "energy_above_hull_meV_per_atom": 0, "magnetic_order": "none"}, "notes_on_the_results": {"notes": ["The free electrons' plasma energy is 5.21 eV (5.6 across c and 4.3 along c). The plasmon is given for light polarised across c, where the crystal conducts best. That polarisation's ε₁ first rises through zero at 2.40 eV, but with an ε₂ of 6.7 that is too damped to count as a plasmon. The lowest zero that is sharp, or has little loss, is the plasmon at 13.33 eV.", "Up to 8 eV, the mean ε₂ of the transitions between bands has local peaks of 9.8 at 2.4 eV and 11 at 3.9 eV. For light polarised across c, the ε₂ of the transitions between bands is already over 1 at 0.3 eV, the lowest energy that is looked at, so no onset is given. A clear window, in which it stays under 1 just above the plasmon, is looked for only where the plasmon lies under 5 eV.", "At 633 nm, by axis, ε is −5.5 + 5.4i across c and 0.62 + 11i along c. Depending on the polarisation, it reflects 61% across c and 42% along c, a contrast of 19 points.", "Between 0.5 and 5 eV, a small sphere of it in water absorbs with its most prominent peak at 2.05 eV, where its cross-section for each volume is 31 μm² per μm³ and ε is −3.8 + 5.7i for the polarisation that absorbs most. By 5 eV that cross-section has risen further, to 74. The sphere's plasmon needs ε₁ near −3.5 and a small ε₂.", "From 2.40 eV to 3.69 eV, ε₁ is negative for one polarisation and positive for another, and that is the widest of several such stretches. But to count as hyperbolic it has to be larger in size than ε₂ in both, and no such range is 0.05 eV wide. Within that stretch it comes nearest at 2.82 eV, where ε is 2.5 + 6.6i across c and −3.5 + 9.4i along c.", "The remaining notes are on the crystal's structure and ground state.", "Learned potentials relaxed some other structures of this formula and put them higher, and DFT didn't calculate them, so one may still be lower."]}, "run_times": {"this_property": ["r²SCAN single point with independent-particle optics (12 atoms, 400 k-points, 195 bands, k·p interpolation between the k-points): 2.3 min on 4 vCPUs (AMD EPYC)."]}}